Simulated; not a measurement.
{"formula": "ZnInAlF6", "space_group": "Imma", "property": "spin–orbit splittings at the band edges", "method": {"name": "r²SCAN with spin–orbit coupling", "program": "dft", "known_error": "In our tests on 11 semiconductors with no atom heavier than tellurium, r²SCAN's split-off energies were typically 5% under the measured ones (in Carrier and Wei, arXiv:cond-mat/0403409), while its gaps are usually too narrow, and its spin splittings have had only one test against measurement (Sakano et al., arXiv:1205.3005)."}, "notes": ["The bands, and so the gap, were made self-consistent with spin–orbit coupling, with no atom moved.", "The crystal has an inversion, which with time reversal keeps every level twofold, so no band's spins are split.", "Coordinates of k are in the reciprocal axes of the conventional cell.", "The remaining notes are on the crystal's structure and ground state.", "The gap of a halide in r²SCAN is typically 25 to 35% too narrow, by our tests."], "structure": {"cell": {"a": 7.051, "b": 7.157, "c": 10.034}, "sites": [["Zn", "4a", 0, 0, 0], ["In", "4e", 0, 0.25, 0.6594], ["Al", "4c", 0.25, 0.25, 0.25], ["F", "4e", 0, 0.25, 0.2958], ["F", "4e", 0, 0.25, 0.9063], ["F", "16j", 0.2085, 0.0708, 0.1286]], "relaxed_in": "r²SCAN", "starting_structure": "a calculated one from the Alexandria database"}, "values": {"r²SCAN_gap_without_the_coupling_eV": 4.33, "r²SCAN_gap_with_the_coupling_eV": 4.3, "valence_top_at": "near k = (0, 0.67, 0)", "conduction_bottom_at": "near k = (0.74, 0.01, 0.01)", "valence_spin_splitting_meV": 0, "valence_spin_splitting_coefficient_α_eV_Å": 0, "conduction_spin_splitting_meV": 0, "conduction_spin_splitting_coefficient_α_eV_Å": 0}, "ground_state": {"method": "r²SCAN", "program": "dft", "energy_above_hull_meV_per_atom": 15, "magnetic_order": "none"}, "notes_on_the_results": {"notes": ["Without the coupling, neither edge is a threefold level that lies clear of the other bands, so no split-off energy is given."]}, "run_times": {"this_property": ["r²SCAN+SOC single point with band energies (18 atoms, 48 k-points, with a search for the band edges over many further k-points): 12 s on 16 vCPUs (AMD EPYC)."]}}